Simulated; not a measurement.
{"formula": "La3SiO2N3", "space_group": "Fmm2", "property": "Pockels effect", "method": {"name": "r²SCAN perturbation theory for χ⁽²⁾, the Raman tensors, the Born charges and the vibrations at Γ, in a clamped cell at 0 K and at low optical frequency", "program": "The DFT code, with our own scripts for combining those by Veithen, Gonze and Ghosez's formula", "known_error": "In our tests on ten bulk crystals with gaps over 1.5 eV in r²SCAN, a main entry was typically 16% from the measured one and 0.6 to 1.3 times it, but three or four times off against films of AlN and GaN, and other entries were rougher."}, "notes": ["r is in Voigt's notation, with x, y and z along a, b and c. Symmetry gives the entries that aren't listed, and all change sign in the inverted crystal.", "Each largest value is over all polarisations of the light and directions of the field. The field's sense, which isn't given, is the one that makes r positive, and its parts' signs follow that.", "A field E changes the refractive index n by −n³rE/2.", "The remaining notes are on the crystal's structure and ground state.", "The gap in r²SCAN is typically 20 to 30% too narrow, by our tests."], "values": {"largest_r_pm_per_V": 5.46, "largest_n3r_pm_per_V": 86.2, "largest_n3r_over_the_permittivity_along_the_field_pm_per_V": 2.12, "of_the_largest_r": {"light_polarised": "along c", "field": "along c", "electrons_part_pm_per_V": 0.51, "ions_part_pm_per_V": 4.95, "clamped_permittivity_along_the_field": 40.7, "vibrations_that_give_most": [{"frequency_cm-1": 85, "part_pm_per_V": 2.53, "kinetic_energy": "91% on La"}, {"frequency_cm-1": 180, "part_pm_per_V": 2.11, "kinetic_energy": "44% on N, 32% on La, 13% on O and 11% on Si"}, {"frequency_cm-1": 188, "part_pm_per_V": 0.69, "kinetic_energy": "59% on La, 18% on O and 14% on N"}]}, "r_pm_per_V": {"r33": -5.46, "r13": -2.12, "r23": -1.83, "r42": -1.49, "r51": -1.39}, "electrons_parts_pm_per_V": {"r33": -0.51, "r13": 0.15, "r23": 0.22, "r42": 0.22, "r51": 0.15}, "ions_parts_pm_per_V": {"r33": -4.95, "r13": -2.26, "r23": -2.05, "r42": -1.7, "r51": -1.54}, "refractive_indices_for_light_polarised": {"along a": 2.535, "along b": 2.502, "along c": 2.509}}, "structure": {"cell": {"a": 9.701, "b": 11.125, "c": 9.554}, "sites": [["La", "4a", 0, 0, 0], ["La", "4a", 0, 0, 0.3452], ["La", "8b", 0.25, 0.25, 0.417], ["La", "8d", 0.1783, 0, 0.6773], ["Si", "8c", 0, 0.2477, 0.1804], ["O", "8c", 0, 0.1543, 0.5406], ["O", "8d", 0.2424, 0, 0.4273], ["N", "8c", 0, 0.1511, 0.8174], ["N", "16e", 0.1403, 0.1514, 0.1787]], "relaxed_in": "r²SCAN", "starting_structure": "a calculated one from the Materials Project"}, "ground_state": {"method": "r²SCAN", "program": "dft", "energy_above_hull_meV_per_atom": 26, "magnetic_order": "none"}, "notes_on_the_results": {"notes": ["The electrons' response keeps r²SCAN's own gap, which is about 1.8 eV on its k-mesh, though a mesh can miss the band edges. The cell is clamped, as above its acoustic resonances, so the part that a piezoelectric strain adds is left out.", "The product n³r is largest for about the same light and field as r.", "The ratio of n³r to the clamped permittivity along the field is largest for about the same light and field as r."]}, "run_times": {"this_property": ["r²SCAN DFPT Raman tensors and χ⁽²⁾ with their ground state (18 atoms, 4×4×4 k-mesh, further k-points of its own for the field's response): 1.9 min on 16 vCPUs (AMD EPYC).", "r²SCAN DFPT Γ-point phonons, permittivity and Born charges with their ground state (18 atoms, 4×4×4 k-mesh, further k-points of its own for the field's response): 3.4 min on 4 vCPUs (Intel Xeon 6975P-C).", "r²SCAN DFPT Γ-point phonons with their ground state (18 atoms, 245 k-points): 2.8 min on 16 vCPUs (Intel Xeon).", "Together these used 90 vCPU-minutes."]}}